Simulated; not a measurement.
{"formula": "Fe2RhPt2", "space_group": "C2/m", "property": "relaxed structure and formation energy", "method": {"name": "r²SCAN", "program": "dft", "known_error": "On magnetic metals in our tests, it missed measured formation enthalpies by 0.08 eV per atom and volumes by 2% on average. Its competing phases and elements may have used any of our builds. Put on one zero, their energies agreed within 0.13 meV per atom in nine of ten, but about one magnetic run in fifty ended in another state."}, "notes": ["A learned potential took the relaxation's first steps, and DFT finished it. No distortion of lower symmetry was looked for, except any that an order of spins or orbitals brings, so the crystal may be unstable against one.", "The values with spin–orbit coupling rest on a further run, with no atom moved and the spins started along c. All the others leave it out.", "The hull is built from a list of measured and predicted phases of these elements, in the same method. Most of those were relaxed by a learned potential and then loosely by DFT, which in a few left the potential's cell as it was.", "In our tests the cohesive energies of 22 transition metals missed by 0.4 eV per atom on average, and a compound carries its elements' errors in proportion.", "The states at the Fermi level are averaged over about 0.1 eV.", "The formation energy is relative to ferromagnetic bcc Fe, fcc Rh and fcc Pt.", "Our list of phases has no other structure of this formula, so none was compared.", "r²SCAN puts the magnetic metals Cr, Fe and Co too low in energy beside many of their compounds, so one that has been made can seem unstable, most of all where that element is among its competing phases. In our tests, the formation energies of CoSb, Co₂P, Zr₂Co, HfCo₂, FeGe, FeSi and Cr₃Si lay about 0.1 to 0.2 eV per atom above measured ones, but those of Pt's alloys with Cr or Fe (CrPt₃, FePt, FePt₃ and Fe₃Pt) lay about as far below.", "The magnetic orders were compared without spin–orbit coupling, which is strong on Rh, and can change which is lowest.", "r²SCAN can give a metal moments that are too large, or that the real one lacks, and can choose the wrong order."], "structure": {"cell": {"a": 8.324, "b": 3.894, "c": 5.772, "beta": 131.4}, "sites": [["Fe", "4i", 0.4121, 0, 0.2122], ["Rh", "2a", 0, 0, 0], ["Pt", "4i", 0.2045, 0, 0.6201]], "relaxed_in": "r²SCAN", "before_relaxation": {"source": "a calculated one from the Alexandria database", "space_group": "C2/m", "cell": {"a": 8.485, "b": 3.865, "c": 5.938, "beta": 133.18}, "sites": [["Fe", "4i", 0.4077, 0, 0.2079], ["Rh", "2a", 0, 0, 0], ["Pt", "4i", 0.202, 0, 0.6138]]}}, "values": {"formation_energy_eV_per_atom": -0.246, "energy_above_hull_meV_per_atom": 46, "cohesive_energy_eV_per_atom": 5.47, "band_gap_eV": 0.0, "states_at_fermi_level_per_eV_per_atom": 0.58, "unenhanced_sommerfeld_coefficient_mJ_per_K2_per_mol_of_atoms": 1.38, "density_g_per_cm3": 14.31, "volume_Å3_per_atom": 14.03, "magnetic_order": "ferromagnetic", "kind_of_order_is_decided_in_this_method": true, "net_moment_μB_per_formula_unit": 8.06, "formation_energy_with_spin_orbit_eV_per_atom": -0.237, "band_gap_with_spin_orbit_eV": 0.0, "states_at_fermi_level_with_spin_orbit_per_eV_per_atom": 0.63, "dimensions_of_bonding": 3, "is_polar": false, "nearest_neighbours_Å": {"Fe–Fe": 2.6, "Fe–Pt": 2.62, "Fe–Rh": 2.65}, "neighbours": {"Fe": "3 Fe (1 at 2.60 and 2 at 2.89 Å), 6 Pt at 2.62 to 2.77 Å and 3 Rh (2 at 2.65 and 1 at 2.78 Å) [cuboctahedron]", "Rh": "6 Fe (4 at 2.65 and 2 at 2.78 Å) and 6 Pt (4 at 2.74 and 2 at 2.77 Å) [cuboctahedron]", "Pt": "6 Fe at 2.62 to 2.77 Å, 3 Pt (1 at 2.70 and 2 at 2.77 Å) and 3 Rh (2 at 2.74 and 1 at 2.77 Å) [cuboctahedron]"}, "shortest_distances_of_other_pairs_Å": {"Rh–Rh": 3.89}, "lowest_mixture_of_other_formulas": [{"formula": "FePt", "space_group": "P4/mmm", "share_of_atoms": 0.4, "formation_energy_eV_per_atom": -0.341, "structure_is_from": "the Materials Project"}, {"formula": "FeRhPt2", "space_group": "P4/mmm", "share_of_atoms": 0.4, "formation_energy_eV_per_atom": -0.27, "structure_is_from": "OQMD"}, {"formula": "FeRh", "space_group": "Pm-3m", "share_of_atoms": 0.2, "formation_energy_eV_per_atom": -0.235, "structure_is_from": "the Materials Project"}], "energy_above_that_mixture_meV_per_atom": 46}, "run_times": {"relaxation_and_ground_state": ["The learned potential PET-OMat, first guess at the structure, which DFT may not use (5 atoms): 9 s on 4 vCPUs (Intel Xeon).", "r²SCAN single point, 7 runs (5 atoms): from 9 s (144 k-points, spin-polarised) to 22 s (640 k-points, spin-polarised, light settings) on 4 vCPUs (AMD EPYC), summing to 1.9 min.", "r²SCAN single point, 13 runs (spin-polarised): from 7 s (10 atoms, 320 k-points, light settings) to 32 s (10 atoms, 648 k-points) on 16 vCPUs (AMD EPYC), summing to 3.4 min.", "r²SCAN relaxation, 4 runs (spin-polarised): from 16 s (5 atoms, 560 k-points, 6 steps) to 32 s (10 atoms, 280 k-points, 6 steps) on 16 vCPUs (AMD EPYC), summing to 1.7 min.", "r²SCAN single point with band energies, 2 runs (5 atoms, 1,296 k-points, bands at 407 k-points, spin-polarised): 22 to 24 s each on 16 vCPUs (AMD EPYC).", "r²SCAN single point with density of states (5 atoms, 300 k-points, 2,400-point k-mesh for the density of states, spin-polarised): 15 s on 16 vCPUs (AMD EPYC).", "r²SCAN+SOC single point with density of states (5 atoms, 300 k-points, 2,400-point k-mesh for the density of states): 38 s on 16 vCPUs (AMD EPYC).", "Together these used 1.9 vCPU-hours."]}}